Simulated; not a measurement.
{"material": "GaN with Sb on 8.33% of the cation sites, stress-free", "series": ["GaN with 4 X on cation sites, in a cell of 48 formula units, stress-free: the element X changes", "GaN with n Sb on cation sites, in a cell of 48 formula units, stress-free: the number n changes"], "method": "Plane-wave PAW DFT in our DFT code, with static nuclei, in a neutral periodic cell of 48 formula units, Ga44Sb4N48. Structures were searched with the learned potential PET-MAD, which also proposed the steps, and relaxed on r²SCAN+rVV10's forces at the k-point (¼, ¼, ¼). Values in r²SCAN, PBEsol and LDA are each relaxed again in that functional, on its own lattice, and HSE06's are single points on the r²SCAN+rVV10 structures. Energies, gaps and charges are taken on four k-points that include Γ, after a search for lower electronic states, which also tries spin in the main method, and in the others if the gap is narrow. A gap is between the last filled and the first empty level there, a defect's included. The smooth cutoff is centred at 570 eV, or 510 eV in HSE06. The cell's size and c/a are free, and it keeps its hexagonal or cubic shape. The cations are in one fixed quasi-random arrangement. Coordinations are Hoppe's effective ones, with their weighted bond lengths. The layered structure is the wurtzite's own cell, relaxed with each column's mean buckling held at zero, so it needn't be a minimum. Rock salt and zinc blende have a quasi-random arrangement of their own. Two cells' levels are lined up by the mean electrostatic potential at their N atoms. There is no vibrational, surface or interface energy.", "known_errors": ["The checks against measurements give mean differences, for r²SCAN+rVV10 unless another method is named. Our marks were set beforehand. A value's is in brackets, and changes between compositions or stresses have to be within 50% of their size, with 80% going the right way.", "The lattice constant a, against AlScN and GaScN films: 0.8% off on 13 values (mark 1%); the changes are 31% off; 9 of 9 go the right way. This met our marks.", "The ratio c/a, against AlScN, AlBN, GaScN and ZnMgO films: 0.9% off on 20 values (mark 1.5%); the changes are 33% off; 12 of 12 go the right way. This met our marks.", "The HSE06 gap, against AlScN, AlBN, AlYN and ZnMgO films: 12% off on 13 values (mark 10%); the changes are 39% off; 7 of 8 go the right way. This missed our marks.", "The dopant's share past which rock salt is lower than wurtzite, against where it first appears in films: 33% off on 4 values (mark 25%). This missed our marks. It's 49% against 35 to 40% in AlScN, 37% against 58% in ZnMgO, and 19% against 30% in AlCrN.", "Other dopants weren't checked, nor the effects of vacancies or strain.", "VASP's r²SCAN+rVV10 differs by 1% on 7 energies (of 339 meV per formula unit on average).", "In undoped crystals, on 33 energies (of 350 meV per formula unit on average), the differences from the RPA are 3% for r²SCAN+rVV10, 5% for r²SCAN, 9% for PBEsol, 6% for LDA and 4% for HSE06.", "A doped cell's stress-free phases are searched twice, the second time harder. So a lower form may remain.", "Another quasi-random arrangement of the dopants changed 36 energies between phases by 5% on average, and 27 meV per formula unit at most."], "doubts": ["Some of these results are doubtful; see the notes after them."], "energy_over_the_wurtzite_phase_meV_per_formula_unit": {"layered hexagonal (held flat)": {"r²SCAN+rVV10": 479.7, "r²SCAN": 483.4, "PBEsol": 447.0, "LDA": 465.8, "HSE06": 482.4, "methods_agree_on_the_sign": "yes"}, "rock salt": {"r²SCAN+rVV10": 811.4, "r²SCAN": 862.4, "PBEsol": 752.0, "LDA": 772.3, "HSE06": 877.6, "methods_agree_on_the_sign": "yes"}, "zinc blende": {"r²SCAN+rVV10": 17.4, "r²SCAN": 18.0, "PBEsol": 13.3, "LDA": 13.2, "HSE06": 26.3, "methods_agree_on_the_sign": "yes"}}, "lowest_of_these": {"r²SCAN+rVV10": "wurtzite", "r²SCAN": "wurtzite", "PBEsol": "wurtzite", "LDA": "wurtzite", "HSE06": "wurtzite"}, "changes": {"from": "GaN, stress-free", "the layered hexagonal (held flat) phase's energy over the wurtzite phase's, in meV per formula unit": {"r²SCAN+rVV10": -10.5, "r²SCAN": -12.0, "PBEsol": -21.1, "LDA": -21.2, "HSE06": -7.3, "methods_agree_on_the_sign": "yes"}, "the rock salt phase's energy over the wurtzite phase's, in meV per formula unit": {"r²SCAN+rVV10": -79.9, "r²SCAN": -84.7, "PBEsol": -108.5, "LDA": -108.3, "HSE06": -77.5, "methods_agree_on_the_sign": "yes"}, "the zinc blende phase's energy over the wurtzite phase's, in meV per formula unit": {"r²SCAN+rVV10": 3.7, "r²SCAN": 4.0, "PBEsol": 1.7, "LDA": 2.4, "HSE06": 7.4, "methods_agree_on_the_sign": "too close to tell"}, "the wurtzite phase's gap, in eV": {"r²SCAN+rVV10": -1.52, "r²SCAN": -1.5, "PBEsol": -1.33, "LDA": -1.44, "HSE06": -1.76, "methods_agree_on_the_sign": "yes"}, "the wurtzite phase's last filled and first empty levels, in eV": {"HSE06": [1.92, 0.16]}}, "phases": {"wurtzite": {"search": "PET-MAD relaxed 51 starts, of which 51 kept this phase, and r²SCAN+rVV10 refined 2.", "r²SCAN+rVV10": {"a_A": 3.217, "c_A": 5.241, "c_over_a": 1.629, "mean_u": 0.3767, "least_and_most_buckling_of_a_column_A": [0.17, 0.82], "volume_per_cation_site_A3": 23.48, "by_element": {"Ga": {"coordination": 4.0, "bond_A": 1.955, "bader_charge_e": 1.66}, "Sb": {"coordination": 3.1, "bond_A": 2.094, "bader_charge_e": 1.54}, "N": {"coordination": 3.9, "bond_A": 1.961, "bader_charge_e": -1.65}}}, "r²SCAN": {"a_A": 3.225, "c_A": 5.25}, "PBEsol": {"a_A": 3.221, "c_A": 5.251}, "LDA": {"a_A": 3.192, "c_A": 5.205}, "gap_eV": {"r²SCAN+rVV10": 0.85, "r²SCAN": 0.86, "PBEsol": 0.56, "LDA": 0.69, "HSE06": 1.5}}, "layered hexagonal (held flat)": {"r²SCAN+rVV10": {"a_A": 3.365, "c_A": 4.737, "c_over_a": 1.408, "mean_u": 0.5, "least_and_most_buckling_of_a_column_A": [0.0, 0.0], "volume_per_cation_site_A3": 23.23, "by_element": {"Ga": {"coordination": 3.6, "bond_A": 1.952, "bader_charge_e": 1.69}, "Sb": {"coordination": 3.7, "bond_A": 2.184, "bader_charge_e": 1.61}, "N": {"coordination": 3.5, "bond_A": 1.958, "bader_charge_e": -1.68}}}, "r²SCAN": {"a_A": 3.364, "c_A": 4.794}, "PBEsol": {"a_A": 3.373, "c_A": 4.744}, "LDA": {"a_A": 3.345, "c_A": 4.688}, "gap_eV": {"r²SCAN+rVV10": 0.9, "r²SCAN": 0.91, "PBEsol": 0.71, "LDA": 0.76, "HSE06": 1.4}, "last_filled_and_first_empty_levels'_shifts_from_the_wurtzite_phase_eV": {"HSE06": [0.13, 0.03]}}, "rock salt": {"search": "PET-MAD relaxed 51 starts, of which 51 kept this phase, and r²SCAN+rVV10 refined 3.", "r²SCAN+rVV10": {"a_A": 4.293, "volume_per_cation_site_A3": 19.79, "by_element": {"Ga": {"coordination": 5.8, "bond_A": 2.121, "bader_charge_e": 1.71}, "Sb": {"coordination": 5.7, "bond_A": 2.266, "bader_charge_e": 1.8}, "N": {"coordination": 5.7, "bond_A": 2.13, "bader_charge_e": -1.72}}}, "r²SCAN": {"a_A": 4.305}, "PBEsol": {"a_A": 4.299}, "LDA": {"a_A": 4.262}, "gap_eV": {"r²SCAN+rVV10": 0.03, "r²SCAN": 0.03, "PBEsol": 0.0, "LDA": 0.01, "HSE06": 0.36}, "last_filled_and_first_empty_levels'_shifts_from_the_wurtzite_phase_eV": {"HSE06": [0.29, -0.85]}}, "zinc blende": {"search": "PET-MAD relaxed 67 starts, of which 67 kept this phase, and r²SCAN+rVV10 refined 4.", "r²SCAN+rVV10": {"a_A": 4.543, "volume_per_cation_site_A3": 23.44, "by_element": {"Ga": {"coordination": 4.0, "bond_A": 1.953, "bader_charge_e": 1.65}, "Sb": {"coordination": 3.8, "bond_A": 2.176, "bader_charge_e": 1.52}, "N": {"coordination": 3.9, "bond_A": 1.96, "bader_charge_e": -1.64}}}, "r²SCAN": {"a_A": 4.554}, "PBEsol": {"a_A": 4.553}, "LDA": {"a_A": 4.512}, "gap_eV": {"r²SCAN+rVV10": 0.47, "r²SCAN": 0.49, "PBEsol": 0.32, "LDA": 0.38, "HSE06": 0.89}, "last_filled_and_first_empty_levels'_shifts_from_the_wurtzite_phase_eV": {"HSE06": [0.51, -0.1]}}}, "r²SCAN+rVV10_structure_of_the_wurtzite_phase": {"cell_A": [[9.65, 0.0, 0.0], [0.0, 11.143, 0.0], [0.0, 0.0, 10.482]], "fractional_positions": {"Ga": "0.9991 0.0020 0.0035; 0.1657 0.2517 0.0008; 0.0014 0.1672 0.2511; 0.1673 0.4175 0.2475; 0.0017 0.0036 0.5030; 0.1613 0.2559 0.5015; 0.9977 0.1716 0.7515; 0.1462 0.4249 0.7537; 0.9996 0.5009 0.0016; 0.1647 0.7508 0.0019; 0.0019 0.6665 0.2511; 0.1681 0.9174 0.2489; 0.9972 0.5034 0.5058; 0.1629 0.7524 0.5060; 0.0031 0.6666 0.7498; 0.1544 0.9277 0.7590; 0.3334 0.0005 0.0012; 0.5032 0.2432 0.0021; 0.3329 0.1680 0.2467; 0.5100 0.4102 0.2390; 0.5103 0.2454 0.4918; 0.3264 0.1720 0.7547; 0.3325 0.5007 0.0019; 0.5014 0.7476 0.9833; 0.3333 0.6677 0.2443; 0.5085 0.9128 0.2383; 0.5061 0.7450 0.5070; 0.3145 0.6840 0.7528; 0.4966 0.9200 0.7531; 0.6698 0.9999 0.9977; 0.8335 0.2487 0.0021; 0.6693 0.1633 0.2503; 0.8356 0.4143 0.2507; 0.6766 0.9875 0.4946; 0.8335 0.2473 0.4982; 0.6695 0.1588 0.7469; 0.8257 0.4077 0.7555; 0.6734 0.5016 0.9902; 0.8336 0.7498 0.9873; 0.8367 0.9172 0.2507; 0.6748 0.4874 0.5063; 0.8391 0.7508 0.5120; 0.6667 0.6660 0.7251; 0.8344 0.9196 0.7516", "Sb": "0.3493 0.0005 0.5028; 0.4757 0.4118 0.7521; 0.3352 0.5027 0.5131; 0.6659 0.6678 0.2596", "N": "0.0027 0.0015 0.1902; 0.1668 0.2509 0.1879; 0.0020 0.1677 0.4384; 0.1600 0.4200 0.4343; 0.9953 0.0096 0.6895; 0.1635 0.2580 0.6894; 0.0006 0.1678 0.9394; 0.1660 0.4177 0.9402; 0.0010 0.5008 0.1888; 0.1665 0.7509 0.1894; 0.0007 0.6677 0.4390; 0.1661 0.9204 0.4384; 0.9738 0.4995 0.6908; 0.1540 0.7726 0.6904; 0.0027 0.6654 0.9383; 0.1650 0.9186 0.9451; 0.3367 0.9994 0.1910; 0.5019 0.2421 0.1856; 0.3280 0.1794 0.4359; 0.5445 0.3947 0.4135; 0.3217 0.0074 0.7035; 0.5019 0.2357 0.6836; 0.3324 0.1684 0.9408; 0.5043 0.4121 0.9529; 0.3369 0.4988 0.1898; 0.4955 0.7482 0.1680; 0.3322 0.6759 0.4325; 0.5612 0.8756 0.4058; 0.2324 0.5534 0.6694; 0.4848 0.7568 0.6941; 0.3293 0.6663 0.9376; 0.5002 0.9193 0.9387; 0.6734 0.0001 0.1823; 0.8346 0.2484 0.1893; 0.6725 0.1539 0.4371; 0.8423 0.4134 0.4376; 0.6648 0.9943 0.6846; 0.8306 0.2461 0.6863; 0.6688 0.1653 0.9348; 0.8375 0.4129 0.9402; 0.6744 0.4960 0.1732; 0.8394 0.7527 0.1772; 0.6737 0.6554 0.5277; 0.8487 0.9127 0.4381; 0.6587 0.4815 0.6992; 0.8426 0.7571 0.6987; 0.6681 0.6656 0.9247; 0.8355 0.9191 0.9380"}}, "notes_on_the_results": {"doubts": ["In r²SCAN+rVV10 the rock salt phase has almost no gap, for which these k-points are few."]}, "run_times": ["one phase's search with PET-MAD, and its r²SCAN+rVV10 relaxations in our DFT code, 6 runs (96 atoms): 283 to 965 s each on 8 vCPUs (AMD EPYC, Intel Xeon).", "one route's r²SCAN+rVV10 relaxations and elastic bands in our DFT code, with starts and steps from PET-MAD (96 atoms): 16,542 s on 8 vCPUs (Intel Xeon).", "r²SCAN+rVV10 single points in our DFT code, with a search for lower electronic states and Bader charges (96 atoms): 972 s on 8 vCPUs (Intel Xeon).", "the phases, bands and saddle relaxed again in r²SCAN, in our DFT code, with steps from PET-MAD (96 atoms): 7,379 s on 8 vCPUs (Intel Xeon).", "r²SCAN single points in our DFT code, with a search for lower electronic states (96 atoms): 569 s on 8 vCPUs (AMD EPYC).", "the phases, bands and saddle relaxed again in PBEsol, in our DFT code, with steps from PET-MAD (96 atoms): 7,068 s on 8 vCPUs (Intel Xeon).", "PBEsol single points in our DFT code, with a search for lower electronic states (96 atoms): 732 s on 8 vCPUs (Intel Xeon).", "the phases, bands and saddle relaxed again in LDA, in our DFT code, with steps from PET-MAD (96 atoms): 7,225 s on 8 vCPUs (Intel Xeon).", "LDA single points in our DFT code, with a search for lower electronic states (96 atoms): 352 s on 8 vCPUs (AMD EPYC).", "HSE06 single points in our DFT code, with a search for lower electronic states (96 atoms): 141 s on one H100."]}